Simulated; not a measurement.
{"formula": "Ba5V5O14", "space_group": "C2/m", "property": "a calculation that gave no result", "of": {"calculation": "a search for hops corrected by DFT", "settings": {"ion": "Ba", "by": "vacancy", "directions": 1}}, "method": {"name": "a search for hops corrected by DFT, for the crystal as relaxed in r²SCAN+U (U = 1 eV on V)", "program": "UPET 0.3.1, and the DFT code"}, "notes": ["The remaining notes are on the crystal's structure and ground state.", "In our tests on oxides, the gap in r²SCAN with a U missed measured ones by 0.5 eV on average, and was about as often too wide as too narrow.", "r²SCAN+U can choose the wrong magnetic order, or give one to a crystal that really has none.", "With a U, an order of the d orbitals can distort a crystal far more than it really does."], "caution": "The crystal's structure or ground state is in some doubt; see the notes after the results.", "structure": {"cell": {"a": 10.06, "b": 5.773, "c": 12.056, "beta": 90.17}, "sites": [["Ba", "2a", 0, 0, 0], ["Ba", "4i", 0.3331, 0, 0.5701], ["Ba", "4i", 0.3337, 0, 0.2395], ["V", "2c", 0, 0, 0.5], ["V", "4i", 0.0019, 0, 0.2873], ["V", "4i", 0.3324, 0, 0.8689], ["O", "4i", 0.1545, 0, 0.3963], ["O", "4i", 0.1696, 0, 0.816], ["O", "4i", 0.3332, 0, 0.009], ["O", "8j", 0.0761, 0.2268, 0.6016], ["O", "8j", 0.0861, 0.2554, 0.1839]], "relaxed_in": "r²SCAN+U (U = 1 eV on V)", "starting_structure": "a calculated one from the Materials Project"}, "ground_state": {"method": "r²SCAN+U", "program": "dft", "energy_above_hull_meV_per_atom": 3, "magnetic_order": "ferromagnetic", "kind_of_order_is_decided_in_this_method": false}, "notes_on_the_results": {"notes": ["No barrier is given for Ba by vacancies, since two of the vacancy's supercells ended in different magnetic states, whose atoms' moments, taken in order of size, differ by up to 0.5 μB. The search ran in the learned potential PET-OMat, in a supercell of 72 atoms that repeats every 10.0 Å, with the crystal's lattice held. The vacancy is made by removing Ba²⁺, against a uniform background charge. In PET-OMat the perfect supercell is slightly unstable: relaxed from small random shifts, its atoms end up to 0.44 Å from their sites, and its energy falls by 3.8 meV per atom, or 0.28 eV in all. The hops are those of the distorted supercell, with one of each kind standing for the rest. As the potential relaxes it in this supercell, without DFT, the vacancy is lowest at Ba1. It is 0.06 eV higher at Ba2 and 0.12 eV higher at Ba3. In r²SCAN+U, Ba1 is the lowest, and Ba2 is 0.09 eV higher and Ba3 is 0.29 eV higher. Energies are counted from the vacancy's lowest form, and the potential's values, in the same supercell, are in brackets. Those come from structures that the potential relaxed and DFT didn't. The vacancy's hops calculated in r²SCAN+U are one from Ba2 to Ba2, of 3.74 Å, with its saddle at 1.87 eV (2.15); one from Ba1 to Ba3, of 4.42 Å, at 2.31 eV (2.25). The potential's own energies, on structures that it relaxed and DFT didn't, give 2.15 eV in this supercell. Taken as they stand, DFT's give a path along b at 1.87 eV. That figure fails a check, so it may be far off, and doesn't count as a value. In the supercell the potential has 2.15 eV for the saddle that limits its own easiest path, and on the same structures, with no atom moved, a second potential, MACE-MPA-0, has 1.33 eV.", "The remaining notes are on the crystal's structure and ground state.", "The crystal's structure is within 0.1 Å of space group P-3m1.", "The crystal's relaxation began in space group P-3m1 with 24 atoms in the primitive cell, and didn't keep that symmetry.", "The lowest calculated mixture of competing phases rests on the fitted energy of V, with which that metal's compounds are usually off by 0.1 eV for each of its atoms, and seldom by over 0.3. Alloys and other metal-rich compounds of V are left out in r²SCAN+U, and one of them might lower the mixture.", "The magnetic order is undecided, since the lowest states are too close to rank with confidence."]}, "run_times": {"this_calculation": ["The learned potential PET-OMat, relaxations and nudged elastic bands for a vacancy's hops (71 atoms, at least 6 paths, minima and saddles relaxed again with 215 atoms): 5.8 min on 16 vCPUs (AMD EPYC).", "The learned potential PET-OMat, finite-difference Hessian to precondition DFT's steps, 5 runs (71 atoms): 35 to 40 s each on 4 vCPUs (AMD EPYC), summing to 3.2 min.", "r²SCAN+U single point, 30 runs (71 atoms, 6 k-points, spin-polarised, charged cell): 98 s to 18 min each on 16 vCPUs, summing to 2.3 h.", "Together these used 38 vCPU-hours."]}}